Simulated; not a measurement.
{"formula": "Sc3Pt2Ga4", "space_group": "C2/m", "property": "surface energy and work function", "of": {"face": "(0 1 0)", "termination": "Sc3Pt2Ga4, with Sc3Pt2Ga4 at 2.18 Å beneath it as cut"}, "method": {"name": "r²SCAN on a slab", "program": "dft", "known_error": "In our r²SCAN tests, work functions were 0.2 eV too low on average and up to 0.7 (37 faces of 16 crystals), and five elements' mean surface energies within 21% of measurement; compounds' are untested."}, "notes": ["The surface stress is rough: in our test on one face of a metal, it went from 0.8 to 1.9 N/m with the mesh and the thickness.", "The cut breaks 22.5 Sc–Ga (2.80 to 3.14 Å), 11.3 Sc–Pt (2.97 to 2.99 Å), 5.6 Pt–Ga (2.55 Å) and 2.8 Ga–Ga (2.60 Å) bonds per nm², for the two new faces together.", "The slab is bare and stoichiometric. A learned potential (PET-OMat) chose its cut and starting positions, from which r²SCAN relaxed it. A reconstruction may have been missed, and no other thickness was tried.", "The values leave out spin–orbit coupling."], "structure": {"cell": {"a": 9.726, "b": 4.364, "c": 8.248, "beta": 117.67}, "sites": [["Sc", "2a", 0, 0, 0], ["Sc", "4i", 0.3375, 0, 0.3286], ["Pt", "4i", 0.3897, 0, 0.7249], ["Ga", "4i", 0.0914, 0, 0.4235], ["Ga", "4i", 0.3124, 0, 0.9792]], "relaxed_in": "r²SCAN", "starting_structure": "a calculated one from the Open Quantum Materials Database", "slab": {"atoms": 45, "thickness_A": 10.9, "surface_cell": {"a": 8.25, "b": 9.39, "gamma": 66.6}}}, "values": {"surface_energy_J_per_m2": 1.65, "work_function_eV": 4.43, "tensile_surface_stress_averaged_over_directions_N_per_m": 1.9, "outer_atoms_move_out_from_slab_middle_A": {"Ga": {"least": 0.13, "greatest": 0.24}, "Pt": -0.13, "Sc": {"least": -0.21, "greatest": -0.01}}}, "ground_state": {"method": "r²SCAN", "program": "dft", "energy_above_hull_meV_per_atom": 17, "magnetic_order": "none"}, "run_times": {"this_property": ["The learned potential PET-OMat, first guess at the structure, which DFT may not use (9 atoms): 12 s on 4 vCPUs (AMD EPYC).", "The learned potential PET-OMat, screening and relaxations of candidate slabs, 3 runs (at most 112 atoms): from 27 s (1 face) to 4.8 min (14 faces) on 16 vCPUs, summing to 5.8 min.", "r²SCAN relaxation in a fixed cell, 3 runs (cell with vacuum): from 37 s (18 atoms, 81 k-points, 6 steps) to 2.5 min (45 atoms, 20 k-points, 10 steps) on 16 vCPUs (Intel Xeon), summing to 4.3 min.", "r²SCAN single point, 6 runs: from 38 s to 67 s (both of those: 9 atoms, 1,260 k-points) on 16 vCPUs (Intel Xeon), summing to 5.3 min.", "Together these used 4.1 vCPU-hours.", "These runs were for 3 cuts of its faces together."]}}